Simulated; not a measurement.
{"formula": "La3Si2", "space_group": "P4/mbm", "property": "surface energy and work function", "of": {"face": "(1 1 0)", "terminations": ["2 La, with La at 0.83 Å beneath it as cut", "La, with Si at 0.76 Å beneath it as cut"]}, "method": {"name": "r²SCAN on a slab", "program": "dft", "known_error": "In our r²SCAN tests on four faces of Fe and Ni, work functions were 0.25 to 1.0 eV too low, and Fe's mean surface energy matched measurement; other magnets' are untested."}, "notes": ["The slab was started in the crystal's magnetic order, and no other was tried at the face.", "The surface stress is rough: in our test on one face of a metal, it went from 0.8 to 1.9 N/m with the mesh and the thickness.", "The slab's two sides differ, so its energy and stress are their means, and any pair of numbers is in the order of the terminations.", "The slab is bare and stoichiometric. A learned potential (PET-OMat) chose its cut and starting positions, from which r²SCAN relaxed it, with its middle held. A reconstruction may have been missed, and no other thickness was tried."], "caution": "The crystal's structure or ground state is in some doubt; see the notes after the results.", "structure": {"cell": {"a": 7.954, "c": 4.471}, "sites": [["La", "2a", 0, 0, 0], ["La", "4h", 0.1763, 0.6763, 0.5], ["Si", "4g", 0.3915, 0.8915, 0]], "relaxed_in": "r²SCAN", "starting_structure": "a calculated one from the Materials Project", "slab": {"atoms": 20, "thickness_A": 11.2, "surface_cell": {"a": 4.47, "b": 11.25, "gamma": 90.0}}}, "values": {"mean_surface_energy_J_per_m2": 1.02, "work_function_eV": [2.67, 2.49], "mean_tensile_surface_stress_averaged_over_directions_N_per_m": 1.2, "outer_atoms_move_out_from_slab_middle_A": [{"La": -0.12}, {"La": -0.28}]}, "ground_state": {"method": "r²SCAN", "program": "dft", "energy_above_hull_meV_per_atom": 12, "magnetic_order": "ferromagnetic", "kind_of_order_is_decided_in_this_method": false}, "notes_on_the_results": {"notes": ["The cut breaks 15.9 La–La (3.69 Å) and 15.9 La–Si (3.23 to 3.30 Å) bonds per nm², for the two new faces together.", "Another cut of this face gives 0.95 J/m².", "The remaining notes are on the crystal's structure and ground state.", "The magnetic order is undecided, since the lowest states are too close to rank with confidence. DFT often gives a metal weak moments that the real one lacks, so this one's may not be real."]}, "run_times": {"this_property": ["The learned potential PET-OMat, first guess at the structure, which DFT may not use (10 atoms): 9 s on 4 vCPUs (AMD EPYC).", "The learned potential PET-OMat, screening and relaxations of candidate slabs, 3 runs (at most 96 atoms): from 30 s (1 face) to 3.2 min (11 faces) on 16 vCPUs, summing to 4.5 min.", "r²SCAN relaxation in a fixed cell, 5 runs (spin-polarised, cell with vacuum): from 89 s (20 atoms, 36 k-points, 5 steps) to 3.1 min (30 atoms, 25 k-points, 6 steps) on 16 vCPUs (AMD EPYC), summing to 10 min.", "r²SCAN single point, 8 runs (spin-polarised): from 36 s (10 atoms, 819 k-points) to 2.4 min (30 atoms, 49 k-points, cell with vacuum) on 16 vCPUs, summing to 11 min.", "Together these used 7.0 vCPU-hours.", "These runs were for 5 cuts of its faces together."]}}